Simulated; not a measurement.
{"formula": "C6H18HgMnN4Sb2Se5", "space_group": "P-1", "property": "effective masses", "method": {"name": "r²SCAN+rVV10 without spin–orbit coupling or phonons, as the bare bands' conductivity masses, averaged over each edge's carriers at 300 K", "program": "The DFT code and BoltzTraP2 26.3.1", "known_error": "We have no test on magnets or on bands as narrow as its holes', whose masses depend strongly on the functional, and whose real carriers often hop as small polarons."}, "notes": ["A carrier's mass is the harmonic mean over directions.", "The distance to the next band is the least at one k-point, among the states within 0.1 eV of the edge.", "Spin–orbit coupling on its heavy atoms can change the masses markedly.", "The moments are held in their order, which a real crystal may have lost at 300 K. Another order, even of nearly the same energy, can halve or double a heavy mass.", "Values are capped at 50 mₑ. A heavier mass is only rough, and the interpolation's noise can make it far too light.", "Coordinates of k are in the reciprocal axes of the conventional cell.", "The remaining notes are on the crystal's structure and ground state.", "Without a U, the gap in r²SCAN+rVV10 of a compound with moments on an open d shell can be several times too narrow.", "r²SCAN+rVV10 can choose the wrong magnetic order, or give one to a crystal that really has none."], "values": {"electron_mass_mₑ": 0.7, "electron_masses_by_direction_mₑ": {"at 6° from [1−10]": 0.25, "at 14° from [110]": 3.3, "normal to the ab plane": "over 50"}, "electron_mass_within_layers_mₑ": 0.47, "electron_density_of_states_mass_mₑ": 3.3, "effective_density_of_conduction_states_at_300_K_per_cm3": 1.5e+20, "conduction_bottom_at": "near k = (0.27, −0.31, 0.43)", "distance_to_the_next_conduction_band_of_its_spin_eV": 0.1, "hole_mass_mₑ": 5.0, "hole_masses_by_direction_mₑ": {"at 3° from [1−10]": 2.6, "at 13° from c": 6.5, "at 31° from [11−1]": 16}, "hole_mass_within_layers_mₑ": 4.3, "hole_density_of_states_mass_mₑ": 6.4, "effective_density_of_valence_states_at_300_K_per_cm3": 4e+20, "valence_top_at": "zone-boundary point k = (0.5, 0, 0.5)", "distance_to_the_next_valence_band_of_its_spin_eV": 0.11}, "structure": {"cell": {"a": 7.51, "b": 10.675, "c": 12.544, "alpha": 69.18, "beta": 78.74, "gamma": 87.26}, "sites": [["N", "2i", -0.0035, 0.285, 0.2723], ["N", "2i", 0.1364, 0.9587, 0.2467], ["N", "2i", 0.206, 0.2236, 0.083], ["N", "2i", 0.4734, 0.2268, 0.2136], ["H", "2i", -0.0136, 0.1194, 0.0709], ["H", "2i", -0.0008, 0.9383, 0.2695], ["H", "2i", 0.0485, 0.3723, 0.272], ["H", "2i", 0.0404, 0.3645, 0.9806], ["H", "2i", 0.1074, 0.7446, 0.6577], ["H", "2i", 0.1522, 0.7739, 0.8269], ["H", "2i", 0.1399, 0.9039, 0.0983], ["H", "2i", 0.1614, 0.6001, 0.8516], ["H", "2i", 0.1652, 0.4265, 0.0582], ["H", "2i", 0.1766, 0.1372, 0.9582], ["H", "2i", 0.196, 0.8752, 0.2941], ["H", "2i", 0.3431, 0.974, 0.1047], ["H", "2i", 0.3696, 0.6541, 0.9514], ["H", "2i", 0.4038, 0.3322, 0.9347], ["H", "2i", 0.4258, 0.4143, 0.0976], ["H", "2i", 0.4413, 0.8516, 0.7833], ["H", "2i", 0.4666, 0.1719, 0.0191], ["H", "2i", 0.5149, 0.2757, 0.2617], ["Hg", "2i", 0.1628, 0.3332, 0.7202], ["Mn", "2i", 0.2012, 0.1335, 0.286], ["Sb", "2i", 0.2954, 0.574, 0.3793], ["Sb", "2i", 0.4323, 0.1714, 0.5315], ["C", "2i", 0.0722, 0.6863, 0.8362], ["C", "2i", 0.0874, 0.3399, 0.0633], ["C", "2i", 0.1349, 0.1181, 0.0517], ["C", "2i", 0.1952, 0.9814, 0.1216], ["C", "2i", 0.3955, 0.262, 0.0244], ["C", "2i", 0.4889, 0.3214, 0.0929], ["Se", "2i", 0.1301, 0.3423, 0.4951], ["Se", "2i", 0.1661, 0.6195, 0.1917], ["Se", "2i", 0.2463, -0.003, 0.4953], ["Se", "2i", 0.3404, 0.096, 0.7549], ["Se", "2i", 0.4034, 0.5227, 0.6884]], "relaxed_in": "r²SCAN+rVV10", "starting_structure": "a measured one from the Crystallography Open Database"}, "ground_state": {"method": "r²SCAN+rVV10", "program": "dft", "energy_above_hull_meV_per_atom": 70, "magnetic_order": "antiferromagnetic"}, "notes_on_the_results": {"notes": ["The conduction band comes within 0.02 eV of its bottom at the zone-boundary point k = (0.5, 0, 0.5) too.", "Electrons, whose edge lies at a point near k = (0.27, −0.31, 0.43): 0.25 mₑ at 6° from [1−10], 3.28 at 14° from [110] and 100 normal to the ab plane, with a harmonic mean of 0.70. Within the layers the mass runs from 0.25 mₑ at 6° from [1−10] to 3.28 at 14° from [110], with a harmonic mean of 0.47. Their band comes within 0.02 eV of that edge at the zone-boundary point k = (0.5, 0, 0.5), where the gap counts as direct. Their density-of-states mass, with all bands and valleys, is 3.35 mₑ. At the edge's own wavevector, the next band of its spin lies 0.30 eV higher. Among the states within 0.1 eV of the edge, that vertical distance falls to about 0.10 eV."]}, "run_times": {"this_property": ["r²SCAN+rVV10 single point with band energies, 7 runs (74 atoms, 45 k-points, spin-polarised): from 1.7 min (bands at 2 k-points) to 14 min (bands at 320 k-points) on 16 vCPUs (AMD EPYC), summing to 60 min.", "BoltzTraP2, band interpolation and Boltzmann transport (74 atoms, 12 bands, 776 irreducible k-points): 24 s on 4 vCPUs (AMD EPYC).", "Together these used 16 vCPU-hours."]}}